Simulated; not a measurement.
{"formula": "Cu2GeTe3", "space_group": "Imm2", "property": "vacancy", "of": {"defect": "Ge vacancy", "charge": 0}, "method": {"name": "r²SCAN+rVV10 supercell, relaxed in a fixed cell", "program": "dft", "known_error": "In 25 pure metals the vacancy's energy was 0.3 eV from the measured one on average and up to 1.1 eV off; no alloy or metallic compound was checked, and of magnetic compounds only two oxides, whose O vacancies were 0.3 and 0.9 eV too high."}, "notes": ["It is in a supercell of 48 atoms that repeats every 10.4 Å.", "In the compound the chemical potential of Ge is at most its element's, and wherever it is lower, the vacancy costs less by as much.", "The values leave out spin–orbit coupling.", "The remaining notes are on the crystal's structure and ground state.", "r²SCAN+rVV10 puts Cu's and Ag's filled d levels too high, so such a compound's gap is typically 0.6 to 1.1 eV too narrow, and can close."], "values": {"formation_energy_with_its_atom_put_in_its_element_eV": 0.83, "the_same_with_no_atom_moved_eV": 1.18, "element_as": "Ge (space group Fd-3m)", "change_of_net_moment_muB": 0.0}, "structure": {"cell": {"a": 4.272, "b": 12.591, "c": 5.883}, "sites": [["Cu", "4d", 0, 0.3326, 0], ["Ge", "2a", 0, 0, 0.0245], ["Te", "2b", 0, 0.5, 0.2434], ["Te", "4d", 0, 0.1729, 0.2673]], "relaxed_in": "r²SCAN+rVV10", "starting_structure": "a calculated one from the Materials Project"}, "ground_state": {"method": "r²SCAN+rVV10", "program": "dft", "energy_above_hull_meV_per_atom": 15, "magnetic_order": "none"}, "notes_on_the_results": {"notes": ["Relaxing moves the nearest atoms: 4 Te by 0.20 Å inwards on average.", "A learned potential (PET-OMat) gave DFT its first guess, and found no other low minimum by pushing the atoms around this vacancy."]}, "run_times": {"this_property": ["The learned potential PET-OMat, relaxations of a supercell with a vacancy (47 atoms, 1 defect position): 32 s on 16 vCPUs (AMD EPYC).", "r²SCAN+rVV10 relaxation in a fixed cell, 2 runs (16 k-points): 66 s (47 atoms, 6 steps) and 70 s (48 atoms, 5 steps) on 16 vCPUs (AMD EPYC).", "r²SCAN+rVV10 single point, 4 runs (47 atoms): from 32 s (16 k-points) to 2.4 min (128 k-points) on 16 vCPUs (AMD EPYC), summing to 5.7 min.", "r²SCAN+rVV10 single point, 2 runs (6 atoms): 12 s (128 k-points) and 24 s (1,024 k-points) on 4 vCPUs (Intel Xeon).", "Together these used 2.3 vCPU-hours.", "Its runs, timed or not, include those on the perfect crystal, but not any shared ones behind its element's energy."]}}